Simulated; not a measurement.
{"material": "amorphous Sc₀.₉Sn₀.₁O₁.₅₅ on monolayer WS₂", "family": "amorphous insulators on monolayer channels", "design": {"channel": "WS2", "host": "Sc", "guest": "Sn", "share": 0.1, "nitrogen": 0}, "what": "one cell of amorphous Sc₀.₉Sn₀.₁O₁.₅₅", "formula": "Sc38Sn4O65", "method": "Quenched from the melt with the learned potential PET-MAD, which also gave the vibrations, and relaxed with its cell in r²SCAN (our DFT code). The gap with vibrations is from one snapshot, so its difference from the gap at rest is noisy. A gap is at Γ. It passes over one filled level for every 20 anions, and up to as many empty ones that are spread over fewer than ten atoms. Our DFT code is version 0.2.0, and VASP is version 6.6.1, in our patched build r10. PET-MAD gives forces in two ways, as the gradient of its energy and by a quicker direct prediction, which needn't agree with it. This cell was quenched with the gradient, and the glasses in the method's own check against measurements with the direct forces. The optical permittivity is from r²SCAN in VASP.", "check_against_measurements": {"summary": "This method failed its check, against 20 barriers for holes by photoemission on MoS₂ and WS₂ of one or more layers. A change of insulator was 1.31 eV off (root mean square), where 0.5 was allowed and predicting no change gives 1.28. The values were 1.0 eV off, and the worst, one each of TiO₂ and ZnO, 2.5 eV. Three changes of channel on silica were 0.95 eV off, against 0.57. Six conduction edges by internal photoemission were from 0.4 eV too low to 1.4 eV too high. These figures are from before hydrogen was tethered to the anions in the melt. The channel's gap, which the barrier for electrons subtracts, is unchecked, as are the density, the permittivity and the bonds.", "properties": {}}, "caveats": ["By our own rule, a cell is partly crystallised if its cations' strongest Bragg peak is over half a perfect crystal's. Glassy ones have 0.15 to 0.4 of it, and some lie between.", "The hybrid's gaps of these glasses can miss those of real films by about 2 eV either way. Silica's is 9.9 eV against a measured 8.9 (Afanas'ev and Stesmans, 2000)."], "quench_ps": 14.7, "partly_crystallised": false, "density_g_cm3": 4.177, "optical_permittivity_zz": 4.333, "gap_ev": {"r2scan": 3.937, "hse06": 5.002, "dielectric_dependent_pbe0": 5.572, "dielectric_dependent_pbe0_with_vibrations": 5.521}, "cations": {"Sc": {"anions_around": 6.211, "median_bond_angstrom": 2.125}, "Sn": {"anions_around": 5.75, "median_bond_angstrom": 2.04}}, "largest_force_left_ev_angstrom": 0.017, "structure_from_learned_potential": {"lattice_angstrom": [[10.864, 0.0, 0.0], [0.0, 10.864, 0.0], [0.0, 0.0, 10.864]], "sites_fractional": [["O", 0.676, 0.4601, 0.3434], ["Sc", 0.467, 0.2497, 0.7341], ["O", 0.1821, 0.14, 0.3588], ["O", 0.8147, 0.0587, 0.1361], ["Sc", 0.7438, 0.8675, 0.4034], ["Sc", 0.0957, 0.5116, 0.1265], ["Sc", 0.2955, 0.7444, 0.8877], ["Sc", 0.9201, 0.205, 0.0216], ["Sc", 0.6254, 0.6885, 0.9442], ["Sc", 0.021, 0.7768, 0.9041], ["O", 0.4224, 0.3215, 0.9034], ["O", 0.2859, 0.0544, 0.8954], ["O", 0.8459, 0.0867, 0.6453], ["O", 0.1673, 0.8587, 0.9585], ["O", 0.2891, 0.1751, 0.0888], ["O", 0.9353, 0.8697, 0.0562], ["O", 0.9026, 0.3495, 0.868], ["Sc", 0.7993, 0.1933, 0.4942], ["O", 0.9616, 0.8608, 0.7504], ["O", 0.0939, 0.346, 0.4459], ["O", 0.4401, 0.5325, 0.3833], ["O", 0.6557, 0.4866, 0.597], ["O", 0.3485, 0.3079, 0.4332], ["Sc", 0.8059, 0.7492, 0.7335], ["O", 0.4925, 0.4603, 0.1025], ["O", 0.0011, 0.61, 0.9928], ["O", 0.415, 0.5913, 0.8617], ["O", 0.7274, 0.2961, 0.0896], ["O", 0.5552, 0.8914, 0.522], ["O", 0.9149, 0.5597, 0.4525], ["O", 0.1691, 0.6175, 0.2731], ["O", 0.8871, 0.0162, 0.4178], ["Sc", 0.5037, 0.0586, 0.4534], ["Sc", 0.7726, 0.9389, 0.9853], ["Sc", 0.7422, 0.582, 0.4699], ["Sn", 0.9594, 0.9467, 0.5836], ["O", 0.3137, 0.8543, 0.7199], ["O", 0.8678, 0.3234, 0.6062], ["O", 0.6405, 0.0031, 0.3166], ["Sc", 0.0631, 0.2603, 0.2746], ["O", 0.4798, 0.8229, 0.8977], ["Sc", 0.2228, 0.7236, 0.606], ["Sn", 0.4504, 0.001, 0.946], ["O", 0.0694, 0.1639, 0.9056], ["O", 0.4429, 0.3996, 0.6335], ["O", 0.9746, 0.3551, 0.137], ["O", 0.0934, 0.8432, 0.5064], ["Sc", 0.3487, 0.4854, 0.9948], ["Sc", 0.956, 0.964, 0.225], ["O", 0.5326, 0.2337, 0.2973], ["Sc", 0.2524, 0.4756, 0.3837], ["Sc", 0.3423, 0.208, 0.2591], ["Sc", 0.2373, 0.2441, 0.9106], ["O", 0.6943, 0.9131, 0.7966], ["O", 0.2674, 0.6404, 0.054], ["Sc", 0.5644, 0.5726, 0.2319], ["Sc", 0.7037, 0.0929, 0.7622], ["O", 0.6481, 0.7072, 0.3739], ["Sc", 0.2126, 0.2255, 0.5352], ["O", 0.8032, 0.7339, 0.9202], ["O", 0.623, 0.7009, 0.7363], ["Sc", 0.524, 0.9054, 0.1904], ["Sc", 0.5283, 0.3715, 0.4548], ["O", 0.4163, 0.6738, 0.6086], ["O", 0.714, 0.5699, 0.1127], ["O", 0.823, 0.7995, 0.553], ["Sc", 0.465, 0.7253, 0.4371], ["Sc", 0.5994, 0.3639, 0.9722], ["O", 0.8993, 0.5638, 0.721], ["O", 0.0421, 0.1151, 0.1499], ["Sc", 0.1867, 0.0147, 0.0656], ["O", 0.2847, 0.2133, 0.7194], ["O", 0.4577, 0.735, 0.2341], ["O", 0.3619, 0.9133, 0.0923], ["Sc", 0.8147, 0.4278, 0.209], ["Sc", 0.022, 0.6814, 0.3714], ["Sc", 0.7755, 0.419, 0.7474], ["Sc", 0.0421, 0.4936, 0.845], ["Sc", 0.2321, 0.9615, 0.3975], ["Sc", 0.8523, 0.6996, 0.1151], ["O", 0.6447, 0.5057, 0.8634], ["O", 0.3001, 0.7892, 0.4149], ["O", 0.8835, 0.7985, 0.2909], ["Sn", 0.514, 0.5496, 0.7103], ["Sc", 0.2739, 0.7585, 0.1977], ["O", 0.1536, 0.6637, 0.7853], ["O", 0.0889, 0.0861, 0.6284], ["Sc", 0.2523, 0.0276, 0.7121], ["O", 0.9398, 0.574, 0.2218], ["O", 0.6124, 0.1948, 0.5396], ["O", 0.1443, 0.8998, 0.2328], ["O", 0.8221, 0.2521, 0.3187], ["Sc", 0.5179, 0.8554, 0.7067], ["O", 0.0921, 0.3635, 0.7106], ["O", 0.5817, 0.0554, 0.0601], ["O", 0.3947, 0.0195, 0.3073], ["O", 0.646, 0.2724, 0.8025], ["Sc", 0.9796, 0.2142, 0.7485], ["O", 0.2107, 0.375, 0.2297], ["O", 0.1756, 0.4182, 0.9634], ["Sc", 0.0122, 0.4575, 0.5706], ["Sn", 0.6825, 0.161, 0.2127], ["O", 0.6632, 0.8167, 0.0907], ["O", 0.1525, 0.5791, 0.5147], ["O", 0.8248, 0.1008, 0.8962], ["O", 0.3303, 0.0544, 0.5411], ["O", 0.5022, 0.0552, 0.7685]]}, "structure_after_r2scan": {"lattice_angstrom": [[10.915, -0.064, 0.053], [-0.064, 10.791, -0.115], [0.053, -0.115, 10.881]], "sites_fractional": [["O", 0.673, 0.4623, 0.3451], ["Sc", 0.4711, 0.2492, 0.736], ["O", 0.1828, 0.1394, 0.3604], ["O", 0.8148, 0.0573, 0.139], ["Sc", 0.7434, 0.8684, 0.402], ["Sc", 0.098, 0.5107, 0.1231], ["Sc", 0.2941, 0.7459, 0.8865], ["Sc", 0.925, 0.2049, 0.0223], ["Sc", 0.6207, 0.6956, 0.9367], ["Sc", 0.0192, 0.7736, 0.8999], ["O", 0.4267, 0.3203, 0.9071], ["O", 0.2841, 0.0495, 0.8956], ["O", 0.8425, 0.0848, 0.6464], ["O", 0.1638, 0.8557, 0.9592], ["O", 0.2948, 0.1687, 0.0905], ["O", 0.9351, 0.8679, 0.056], ["O", 0.9058, 0.3528, 0.8649], ["Sc", 0.7948, 0.1911, 0.4957], ["O", 0.9604, 0.8611, 0.7477], ["O", 0.095, 0.3468, 0.4429], ["O", 0.4392, 0.5334, 0.3825], ["O", 0.6569, 0.4866, 0.5973], ["O", 0.3467, 0.3103, 0.4348], ["Sc", 0.8072, 0.7468, 0.7319], ["O", 0.4943, 0.4692, 0.0988], ["O", 0.0023, 0.6076, 0.9892], ["O", 0.4172, 0.5947, 0.8604], ["O", 0.7283, 0.2975, 0.0931], ["O", 0.5534, 0.8934, 0.5242], ["O", 0.9098, 0.5521, 0.4432], ["O", 0.1708, 0.616, 0.2724], ["O", 0.8865, 0.0154, 0.4193], ["Sc", 0.501, 0.0581, 0.4559], ["Sc", 0.7744, 0.9374, 0.9868], ["Sc", 0.741, 0.5874, 0.4726], ["Sn", 0.9572, 0.9463, 0.5828], ["O", 0.312, 0.8559, 0.7189], ["O", 0.8665, 0.3219, 0.6069], ["O", 0.6394, 0.0036, 0.3175], ["Sc", 0.0691, 0.2593, 0.2738], ["O", 0.4767, 0.8271, 0.8959], ["Sc", 0.2222, 0.7248, 0.6029], ["Sn", 0.448, 0.0058, 0.9497], ["O", 0.0701, 0.1684, 0.9011], ["O", 0.4439, 0.3971, 0.6353], ["O", 0.9769, 0.3531, 0.1406], ["O", 0.0905, 0.8438, 0.5048], ["Sc", 0.3519, 0.4871, 0.9919], ["Sc", 0.9547, 0.9622, 0.2243], ["O", 0.5319, 0.2348, 0.2975], ["Sc", 0.2521, 0.4762, 0.3821], ["Sc", 0.3444, 0.2059, 0.2624], ["Sc", 0.2411, 0.2403, 0.9159], ["O", 0.693, 0.9116, 0.804], ["O", 0.2664, 0.6407, 0.0521], ["Sc", 0.5679, 0.5754, 0.2337], ["Sc", 0.705, 0.0918, 0.7698], ["O", 0.6463, 0.7082, 0.3742], ["Sc", 0.2114, 0.2315, 0.5408], ["O", 0.804, 0.7322, 0.9173], ["O", 0.6224, 0.7037, 0.7319], ["Sc", 0.5227, 0.9062, 0.1898], ["Sc", 0.5278, 0.3729, 0.4535], ["O", 0.4155, 0.6722, 0.6092], ["O", 0.7205, 0.5639, 0.1187], ["O", 0.8204, 0.7954, 0.5502], ["Sc", 0.4638, 0.7266, 0.4382], ["Sc", 0.6037, 0.3691, 0.9757], ["O", 0.9012, 0.5652, 0.7177], ["O", 0.0445, 0.1119, 0.1475], ["Sc", 0.1881, 0.0079, 0.0702], ["O", 0.2867, 0.2132, 0.7251], ["O", 0.4569, 0.7369, 0.2374], ["O", 0.3615, 0.9103, 0.0918], ["Sc", 0.8171, 0.4289, 0.2169], ["Sc", 0.0204, 0.6793, 0.3684], ["Sc", 0.776, 0.4199, 0.7481], ["Sc", 0.0477, 0.4917, 0.8404], ["Sc", 0.2296, 0.962, 0.4003], ["Sc", 0.855, 0.6944, 0.1106], ["O", 0.644, 0.5101, 0.8623], ["O", 0.2988, 0.789, 0.4207], ["O", 0.8808, 0.7971, 0.289], ["Sn", 0.5142, 0.5505, 0.7081], ["Sc", 0.2753, 0.7568, 0.1992], ["O", 0.1535, 0.6622, 0.7835], ["O", 0.0873, 0.0869, 0.6269], ["Sc", 0.2479, 0.0287, 0.7121], ["O", 0.946, 0.5765, 0.2175], ["O", 0.6086, 0.1964, 0.5402], ["O", 0.1443, 0.8974, 0.2341], ["O", 0.8166, 0.2517, 0.3226], ["Sc", 0.516, 0.8578, 0.7073], ["O", 0.094, 0.3616, 0.6992], ["O", 0.5806, 0.0573, 0.063], ["O", 0.3933, 0.0171, 0.3088], ["O", 0.6499, 0.2738, 0.8053], ["Sc", 0.979, 0.2154, 0.7463], ["O", 0.2149, 0.3727, 0.2272], ["O", 0.178, 0.4171, 0.9596], ["Sc", 0.0075, 0.4581, 0.5657], ["Sn", 0.6823, 0.1618, 0.2133], ["O", 0.6585, 0.8147, 0.0867], ["O", 0.1463, 0.5813, 0.5111], ["O", 0.8267, 0.1008, 0.8998], ["O", 0.3285, 0.0573, 0.543], ["O", 0.5043, 0.0568, 0.7732]]}, "run_times": ["r²SCAN and HSE06 on the channel in our DFT code, 2 runs (3 to 12 atoms): 22 to 28 s each on 16 vCPUs (AMD EPYC, Intel Xeon).", "melt and quench of the film with PET-MAD, 16 runs (132 atoms): 838 to 2,862 s each on 4 vCPUs (AMD EPYC, Intel Xeon).", "relaxation of the sheet on the film with PET-MAD and D3, 16 runs (168 atoms): 431 to 943 s each on 4 vCPUs (AMD EPYC).", "r²SCAN+rVV10 relaxation of the stack in our DFT code, 16 runs (168 atoms): 78 to 245 s each on 16 vCPUs (AMD EPYC, Intel Xeon).", "melt, quench and vibrations of the glass with PET-MAD, on its energy's gradient, 6 runs (107 atoms): 2,018 to 3,438 s each on 4 vCPUs (AMD EPYC, Intel Xeon).", "r²SCAN relaxation of the glass in our DFT code, 6 runs (107 atoms): 91 to 719 s each on 16 vCPUs (AMD EPYC).", "levels of the glass in our DFT code, once with HSE06 and twice with dielectric-dependent PBE0, 6 runs (107 atoms): 238 to 721 s each on 16 vCPUs (AMD EPYC, Intel Xeon)."]}